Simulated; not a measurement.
{"guest": "Mg", "face": "IrAl(110)", "about": "Mg in place of Al, from the face inwards. That bears on whether it gathers at the face of a growing film of IrAl, or is buried in it. The face was cut from the crystal with a = 3.01 Å, with Al and Ir outermost.", "method": "Plane-wave PAW DFT in VASP 6.6.1, with its usual datasets at 450 eV. rev-vdW-DF2 made the structures, from the proposals of the learned potential PET-MAD. RPBE, BEEF-vdW and r²SCAN+rVV10 are single points on those, with all lengths scaled to each one's own lattice. The face is an ideal one, in a small cell with no other defect, and energies are electronic unless they say otherwise. The slab is Al24Ir24, 10.8 Å thick with its lowest 16 atoms held, in a cell of 0.51 nm² by 24.1 Å. Its k-mesh is 3×3 for structures and 5×5 for energies, which are extrapolated from a Gaussian smearing of 0.2 eV, and have a dipole correction. The slab's runs have no spin, and each state was tested for a magnet from one start in rev-vdW-DF2. Against rev-vdW-DF2's, lengths are +0.8% in RPBE, +0.5% in BEEF-vdW, -0.5% in r²SCAN+rVV10. The guest is counted from solid Mg, and the atom that it replaces from solid Al, which needn't be in equilibrium with this compound.", "search": "One Al atom was replaced in each of 3 of its planes. At each site, PET-MAD relaxed 32 starts up to 1.5 Å off the site, and DFT the lowest one or two that stayed within 2.4 Å of it and left the other atoms on theirs. Any structure in which whole planes of the film had slid was set aside, even if lower, since these values are for the unfaulted film. The guest may be lower between the atoms, on top of the face, or where a neighbour has filled the site, none of which is sought here, and nor is any barrier.", "known_errors": ["Our check against measurements, mostly quoted ones, had only lone atoms in pure metals, with no halogen and only two on a lattice site. It added the interstitials' zero-point energies. For the deepest H's energy against the enthalpy of solution in the bulk, in 14 cases (H), rev-vdW-DF2 was off by a mean 0.11 eV (24% of their mean size), and by 21% in the changes between them, which met our mark. The first figure is 42% in RPBE, 52% in BEEF-vdW and 23% in r²SCAN+rVV10. For the face's state against the deepest, beside the enthalpy of segregation, in 15 cases (C, S, Si and H), rev-vdW-DF2 was off by a mean 0.29 eV (23% of their mean size), and by 56% in the changes between them, which missed our mark. The first figure is 25% in RPBE, 25% in BEEF-vdW and 30% in r²SCAN+rVV10. Those on a lattice site were off by 0.70 eV (50%) and 0.75 eV (79%), against measurements that we had marked beforehand as weak.", "In random samples, the differences between a case's states and tops moved by a mean 0.01 eV (1% of their mean size) and at most 0.10 eV, in 174 cases, with two more k-points each way in rev-vdW-DF2. Lone atoms' formation energies then moved by a mean 0.01 eV (1% of their mean size) and at most 0.14 eV, in 171 cases. The Bader charges' grid wasn't tested.", "Our DFT code, a second code with its own datasets, differed on the energies between states and tops by a mean 0.02 eV (1% of their mean size) and at most 0.14 eV, in 122 cases, and in r²SCAN+rVV10 by a mean 0.02 eV (1% of their mean size) and at most 0.15 eV, in 122 cases. It didn't repeat the formation energies.", "On lattice sites, a larger slab moved those differences in rev-vdW-DF2 by a mean 0.11 eV (13% of their mean size) and at most 0.53 eV, in 18 cases, and the formation energies by a mean 0.09 eV (5% of their mean size) and at most 0.59 eV, in 20 cases.", "Between the atoms, a larger slab moved those differences in rev-vdW-DF2 by a mean 0.08 eV (4% of their mean size) and at most 0.37 eV, in 9 cases, and the formation energies by a mean 0.05 eV (4% of their mean size) and at most 0.20 eV, in 9 cases.", "With three times the starts, on the same potential, 1 of 119 states and 1 of 15 tops were new or over 0.05 eV lower."], "sites": [{"site_under_the_outermost_atoms_Å": 0.0, "the_guest_lies": "in the site", "formation_energy_eV": {"rev-vdW-DF2": 0.55, "RPBE": 0.6, "BEEF-vdW": 0.54, "r²SCAN+rVV10": 0.65, "range": "0.11 eV, 19% of their mean size", "signs": "agree"}, "energy_over_that_at_4.4_Å_eV": {"rev-vdW-DF2": -0.19, "RPBE": -0.21, "BEEF-vdW": -0.22, "r²SCAN+rVV10": -0.15, "range": "0.07 eV, 36% of their mean size", "signs": "agree"}, "in_rev-vdW-DF2": {"move_off_the_site_Å": 0.29, "height_over_the_clean_face's_outermost_atoms_Å": 0.29, "nearest_neighbours_Å": {"Ir": [2.73, 2.73, 2.73, 2.73, 3.02, 3.02], "Al": [2.99, 2.99, 3.28, 3.28]}, "bader_charge_e": 1.47, "largest_move_of_a_film_atom_Å": 0.08, "it_and_its_neighbours_Å": "Mg 0.00 0.00 0.29; Ir -2.52 -0.90 -0.26; Ir -0.01 -2.68 -0.26; Ir 2.52 0.90 -0.26; Ir 0.01 2.68 -0.26; Al 2.43 -1.72 -0.03; Al -2.43 1.72 -0.03; Ir 1.23 -0.87 -2.33; Ir -1.23 0.87 -2.33; Al 1.22 1.72 -2.22; Al -1.22 -1.72 -2.22"}}, {"site_under_the_outermost_atoms_Å": 2.2, "the_guest_lies": "in the site", "formation_energy_eV": {"rev-vdW-DF2": 1.03, "RPBE": 1.08, "BEEF-vdW": 1.03, "r²SCAN+rVV10": 1.11, "range": "0.08 eV, 8% of their mean size", "signs": "agree"}, "energy_over_that_at_4.4_Å_eV": {"rev-vdW-DF2": 0.29, "RPBE": 0.27, "BEEF-vdW": 0.26, "r²SCAN+rVV10": 0.3, "range": "0.04 eV, 14% of their mean size", "signs": "agree"}, "in_rev-vdW-DF2": {"move_off_the_site_Å": 0.0, "height_over_the_clean_face's_outermost_atoms_Å": -2.25, "nearest_neighbours_Å": {"Ir": [2.58, 2.58, 2.64, 2.65, 2.65, 2.65, 2.68, 2.68], "Al": [2.98, 2.98, 2.99, 2.99, 3.05, 3.05]}, "bader_charge_e": 1.53, "largest_move_of_a_film_atom_Å": 0.08, "it_and_its_neighbours_Å": "Mg 0.00 0.00 -2.25; Ir -1.26 0.89 -0.19; Ir 1.26 -0.89 -0.19; Ir 0.00 -2.64 -2.32; Ir -2.49 -0.88 -2.32; Ir 0.00 2.64 -2.32; Ir 2.49 0.88 -2.32; Ir -1.25 0.88 -4.45; Ir 1.25 -0.88 -4.45; Al -2.43 1.72 -2.23; Al 2.43 -1.72 -2.23; Al -1.22 -1.72 -4.37; Al 1.22 1.72 -4.37; Al 1.21 1.71 -0.04; Al -1.21 -1.72 -0.04"}}, {"site_under_the_outermost_atoms_Å": 4.4, "the_guest_lies": "in the site", "formation_energy_eV": {"rev-vdW-DF2": 0.75, "RPBE": 0.81, "BEEF-vdW": 0.77, "r²SCAN+rVV10": 0.81, "range": "0.06 eV, 8% of their mean size", "signs": "agree"}, "in_rev-vdW-DF2": {"move_off_the_site_Å": 0.0, "height_over_the_clean_face's_outermost_atoms_Å": -4.39, "nearest_neighbours_Å": {"Ir": [2.61, 2.61, 2.64, 2.64, 2.64, 2.64, 2.66, 2.66], "Al": [2.98, 2.98, 3.0, 3.0, 3.0, 3.0]}, "bader_charge_e": 1.54, "largest_move_of_a_film_atom_Å": 0.07, "it_and_its_neighbours_Å": "Mg 0.00 0.00 -4.39; Ir -1.25 0.88 -2.28; Ir 1.25 -0.88 -2.28; Ir 0.00 -2.64 -4.41; Ir -2.49 -0.88 -4.41; Ir 2.49 0.88 -4.41; Ir 0.00 2.64 -4.41; Ir -1.25 0.88 -6.57; Ir 1.25 -0.88 -6.57; Al 2.43 -1.72 -4.38; Al -2.43 1.72 -4.38; Al 1.22 1.72 -6.52; Al -1.22 -1.72 -6.52; Al 1.22 1.72 -2.25; Al -1.22 -1.72 -2.25"}}], "run_times": ["rev-vdW-DF2 single points on a crystal at several volumes in VASP, 3 runs (1 to 2 atoms): 364 to 495 s each on 16 vCPUs (AMD EPYC).", "RPBE single points on a crystal at several volumes in VASP, 3 runs (1 to 2 atoms): 19 to 32 s each on 16 vCPUs (AMD EPYC).", "BEEF-vdW single points on a crystal at several volumes in VASP, 3 runs (1 to 2 atoms): 347 to 449 s each on 16 vCPUs (AMD EPYC).", "r²SCAN+rVV10 single points on a crystal at several volumes in VASP, 3 runs (1 to 2 atoms): 100 to 168 s each on 16 vCPUs (AMD EPYC).", "a search with the learned potential PET-MAD, 4 runs (48 atoms): 32 to 47 s each on 16 vCPUs (AMD EPYC, Intel Xeon).", "rev-vdW-DF2 relaxation of a slab in VASP, with the learned potential PET-MAD choosing the steps, 5 runs (48 atoms): 259 to 588 s each on 16 vCPUs (AMD EPYC, Intel Xeon).", "rev-vdW-DF2 single point on a slab in VASP, with Bader's charges by critic2, 4 runs (48 atoms): 221 to 340 s each on 16 vCPUs (AMD EPYC, Intel Xeon).", "RPBE, BEEF-vdW and r²SCAN+rVV10 single points on a slab in VASP, 4 runs (48 atoms): 1,399 to 2,445 s each on 16 vCPUs (AMD EPYC).", "rev-vdW-DF2 test for spin in VASP, 4 runs (48 atoms): 562 to 803 s each on 16 vCPUs (AMD EPYC)."]}